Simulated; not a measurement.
{"formula": "ZrO2", "space_group": "P4_2/nmc", "property": "pair of antisites", "of": {"defect": "O and Zr on each other's sites", "charge": 0}, "method": {"name": "r²SCAN supercell, relaxed in a fixed cell", "program": "dft", "known_error": "It wasn't checked against measurement; in seven tests a larger cell changed it by up to 0.34 eV, and may change it by more where the two atoms aren't neighbours or leave their sites."}, "notes": ["DFT relaxed at least one pair, and any others may have been relaxed only by a learned potential (PET-OMat).", "Only the neutral defect was calculated, though in a crystal with a gap a charged one may cost less.", "The remaining notes are on the crystal's structure and ground state.", "The gap in r²SCAN is typically 20 to 30% too narrow, by our tests."], "caution": "Some of these results are doubtful; see the notes after them.", "values": {"energy_to_exchange_two_nearby_atoms_eV": null}, "structure": {"origin_choice": 2, "cell": {"a": 3.601, "c": 5.228}, "sites": [["Zr", "2a", 0.75, 0.25, 0.75], ["O", "4d", 0.25, 0.25, 0.0532]], "relaxed_in": "r²SCAN", "starting_structure": "a calculated one from the Materials Project"}, "ground_state": {"method": "r²SCAN", "program": "dft", "energy_above_hull_meV_per_atom": 27, "magnetic_order": "none"}, "notes_on_the_results": {"notes": ["Its energy isn't settled. No pair that was calculated stays exchanged: on relaxing, an atom goes back to its own site.", "The remaining notes are on the crystal's structure and ground state.", "The crystal lies 27 meV per atom above another structure of this formula, a measured one (COD 2300296) in space group P2_1/c."]}, "run_times": {"this_property": ["The learned potential PET-OMat, relaxations of a supercell with an antisite pair, 2 runs (96 atoms, 1 defect position): 46 to 47 s each on 16 vCPUs (AMD EPYC).", "r²SCAN relaxation in a fixed cell, 2 runs (96 atoms, 2×2×2 k-mesh): 7.5 min (20 steps) and 7.9 min (19 steps) on 16 vCPUs (AMD EPYC).", "r²SCAN single point, 4 runs (96 atoms, 2×2×2 k-mesh, spin-polarised): 72 s to 2.4 min each on 16 vCPUs (AMD EPYC), summing to 7.3 min.", "r²SCAN single point, 2 runs (6 atoms): 3 s (432 k-points) and 3 s (128 k-points) on 4 vCPUs (AMD EPYC).", "Together these used 6.5 vCPU-hours.", "Its runs, timed or not, include those on the perfect crystal."]}}